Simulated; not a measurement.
{"subject": "Segregation of Si in place of Sc to the coincidence interface of Al3Sc(111) with Ti(0001)", "series": ["Guests in place of Sc at the coincidence interface of Al3Sc(111) with Ti(0001), in which the guest changes", "Si in place of Sc at the interfaces of Al3Sc (L12), in which the other material or the faces that meet changes"], "method": "Plane-wave PAW r²SCAN, at a cutoff of 360 eV, with no spin–orbit coupling, zero-point energy or entropy. The periodic cell has 120 sites and one guest for every 0.87 nm² of the interface, 10.0 Å from its images. Its size is fixed, and its second interface, whose atoms are held, is 14.2 Å away across the Al3Sc. The learned potential PET-MAD proposed forms at the interface from 24 starts. r²SCAN relaxed 2 of those forms, mostly the likeliest to be lowest. The perfect crystal, in a cell of 108 sites, was searched likewise. Throughout, the perfect crystal included, the guest replaces one Sc atom. It may prefer another sort of site, which isn't compared here. A guest beside a vacancy wasn't tried, and a large one may lie lower there. Nor was it tried on the sites of the Ti or inside that, where it may lie lower. Relaxations ran to 0.015 eV/Å, looser than the program's default, on 4 k-points with a Gaussian smearing of 0.25 eV. Each energy is a single point on 27 k-points, at a smearing of 0.15 eV, with a search for lower electronic states, extrapolated to no smearing. In those the program solves a few k-points and interpolates to the rest, which isn't its default, and the search's trials take a coarser mesh. The other cells' meshes are about as dense. The other methods are such single points on r²SCAN's lowest structures, scaled to their own volume of Al3Sc: PBEsol (330 eV, lengths × 0.9961) and RPBE (330 eV, lengths × 1.0128). Neighbours are an element's atoms up to 1.25 times as far as its nearest. A Bader charge is left out where the program warned that the basins are ill-defined. A segregation energy is a form's energy less that of the guest's lowest form in the perfect crystal, so a negative one means that the interface binds it. Whether the guest would dissolve or precipitate isn't tested.", "known_errors": "In our tests on 6 cases at interfaces, twice the area moved the lowest segregation energy by 0.04 eV on average (8% of the mean size, and at most 0.11 eV), and the change in the work of separation by 0.07 eV on average (8% of the mean size, and at most 0.18 eV). Harder searches on other potentials found a form over 0.05 eV lower, in the bulk or at the interface, in none of 20 random cases, and on the faces in 4 of 20. None of those tests had a compound wire or SiO2. ", "lab_check": "Too few measurements could be compared to pass or fail our segregation energies at interfaces. Against the only one, a loosely measured enthalpy at Al's interface with Al₂O₃, r²SCAN bound the guest too weakly, by 57% of the measured size.", "clean_interface": {"method": "r²SCAN", "surface_cells_of_wire_and_partner": [1, 4], "angle_between_their_shortest_lattice_vectors_deg": 0.0, "wire_strain_percent": 0, "partner_principal_strains_percent": [-1.6, -1.6], "wire_thickness_A": 14.2, "partner_thickness_A": 9.5, "wire_atoms_in_a_full_layer": 12, "wire_atoms_added_at_the_interface": 0, "wires_outer_layers": [{"atoms": 12, "spacing_from_the_partners_first_layer_A": 2.37}], "pairs_across_the_interface": {"Al-Ti": {"shortest_A": 2.79, "within_3.37_A": {"pairs_per_nm2": 31.1, "mean_A": 2.86}}, "Sc-Ti": {"shortest_A": 3.02, "within_3.96_A": {"pairs_per_nm2": 10.4, "mean_A": 3.02}}}, "work_of_separation_J_m2": 3.39, "work_of_parting_one_layer_within_the_wire_J_m2": 2.6, "found_by": "learned potentials' searches over translations and the number of the wire's formula units, with the lowest forms relaxed in r²SCAN. The orientation and termination were chosen, and the interface was kept sharp."}, "in_the_perfect_crystal": [{"form": "in place of Sc", "r²SCAN": {"site_without_the_guest": {"neighbours": "12 Al at a mean 2.89 Å", "Voronoi_volume_A3": 17.1}, "guest_to_neighbours_A": {"Al": [2.81, 2.81, 2.82, 2.82, 2.82, 2.82, 2.82, 2.83, 2.83, 2.83, 2.83, 2.83]}, "guest_Voronoi_volume_A3": 15.9, "largest_move_of_the_host_A": 0.07, "guest_Bader_charge_e": -1.08}}], "at_the_interface": [{"form": "in place of Sc, 1.3 Å from the plane", "such_places_per_nm2": 3.46, "r²SCAN": {"site_without_the_guest": {"neighbours": "9 Al at a mean 2.87 Å and 3 Ti at a mean 3.02 Å", "Voronoi_volume_A3": 17.4}, "guest_off_that_site_A": 0.38, "guest_to_neighbours_A": {"Ti": [2.66, 2.67, 2.67], "Al": [2.83, 2.83, 2.84, 2.84, 2.85, 2.85, 3.0, 3.0, 3.0]}, "guest_Voronoi_volume_A3": 16.0, "largest_move_of_the_host_A": 0.16, "segregation_energy_eV": -2.0}}, {"form": "in place of Sc, 3.6 Å from the plane", "such_places_per_nm2": 3.46, "r²SCAN": {"site_without_the_guest": {"neighbours": "12 Al at a mean 2.91 Å", "Voronoi_volume_A3": 17.5}, "guest_off_that_site_A": 0.45, "guest_to_neighbours_A": {"Al": [2.67, 2.67, 2.67, 2.84, 2.84, 2.85, 2.85, 2.86, 2.86, 3.18, 3.19, 3.19]}, "guest_Voronoi_volume_A3": 16.7, "largest_move_of_the_host_A": 0.09, "segregation_energy_eV": -0.17}}], "lowest_form": {"segregation_energy_eV": {"r²SCAN": -2.0, "PBEsol": -1.84, "RPBE": -1.71}, "agreement": "The methods agree on the sign. In r²SCAN, PBEsol and RPBE the interface binds the guest. They span 0.29 eV, or 15% of the largest."}, "cohesion": {"method": "The cell is parted between its two materials by 13 Å of vacuum, with a dipole correction, and relaxed. The change in the work of separation is the guest's energy on the faces less that in its lowest form at the interface (Rice and Wang's measure), so a positive one strengthens it and a negative one embrittles it. This is ideal brittle parting, with no plasticity, and it matters only as far as the guest gathers there. r²SCAN relaxed 7 of the potential's forms on the faces. The two materials stay joined at the cell's second interface.", "lab_check": "This sort missed its lab check, of the sign of a guest's effect on adhesion. With the guest in the lowest form that counted on either face, r²SCAN (in some cases r²SCAN+rVV10) had the right sign in 12 of 13 cases where it lowers a measured adhesion, and in 6 of 11 where it raises one (3 of 11 before we found values on oxides' faces unsound, and stopped counting them). With the guest kept on the wire's face those were 9 of 13 and 9 of 11. Most of the measurements are loose, and a bare face can be far more reactive than a real one.", "doubts": ["Some of these results are doubtful; see the notes after them."], "with_the_guest_on_the_face_of_the_wire": {"form": "in place of Sc, in the outermost plane of the face of Al3Sc", "r²SCAN": {"site_without_the_guest": {"neighbours": "9 Al at a mean 2.88 Å"}, "guest_off_that_site_A": 0.63, "guest_to_neighbours_A": {"Al": [2.53, 2.54, 2.7, 2.72, 2.88, 2.92]}, "largest_move_of_the_host_A": 0.2, "guest_Bader_charge_e": -1.78, "change_in_work_function_eV": -0.09}}, "with_the_guest_on_the_face_of_the_other_material": {"form": "1.7 Å beyond the outermost plane of the face of Ti, with one Sc site left empty on the other face", "r²SCAN": {"site_without_the_guest": {"neighbours": "9 Al at a mean 2.88 Å"}, "guest_to_neighbours_A": {"Ti": [2.38, 2.64, 2.65]}, "largest_move_of_the_host_A": 0.47, "change_in_work_function_eV": 0.33, "segregation_energy_eV": -1.16}, "change_in_work_of_separation_eV_per_guest": {"r²SCAN": 0.84, "PBEsol": 0.93, "RPBE": 0.88}}, "notes_on_the_results": {"doubts": ["In r²SCAN, PBEsol and RPBE, on the faces, the cell without the guest is magnetic, and the guest can change its moments.", "The clean Al3Sc parts more easily within itself, so this isn't where the joint would break, and its own atoms may also gain by staying on the other face."]}}, "structure": {"about": "The lowest form at the interface, relaxed in r²SCAN, in Å, from the guest outwards. The interface is normal to z.", "cell": [[8.669, 5.005, 0.0], [-8.669, 5.005, 0.0], [-2.89, 1.668, 23.633]], "atoms": "Si 0.00 0.00 0.00; Ti 0.00 1.67 2.08; Ti 1.45 -0.85 2.08; Ti -1.45 -0.85 2.08; Al 1.41 2.44 -0.27; Al -1.41 2.44 -0.27; Al 2.83 -0.01 -0.27; Al -2.83 -0.01 -0.27; Al 1.42 -2.45 -0.27; Al -1.42 -2.46 -0.27; Al 0.00 1.60 -2.54; Al 1.39 -0.81 -2.53; Al -1.39 -0.81 -2.54; Ti 2.95 1.69 1.94; Ti -2.95 1.69 1.94; Ti 0.00 -3.41 1.95; Sc -2.94 1.69 -2.70; Sc 2.94 1.69 -2.70; Sc 0.00 -3.40 -2.70; Ti -1.47 0.84 4.30; Ti 1.47 0.84 4.30; Ti 0.00 -1.71 4.30; Ti 1.45 4.12 2.11; Ti -1.45 4.12 2.11; Ti 4.30 -0.82 2.11; Ti -4.30 -0.82 2.11; Ti -2.85 -3.33 2.11; Al 0.00 4.89 -0.26; Al 4.24 -2.46 -0.26; Al -4.24 -2.46 -0.26; Al 1.43 4.12 -2.65; Al -4.29 -0.84 -2.65; Al 4.29 -0.84 -2.65; Al -2.86 -3.31 -2.65; Al 2.86 -3.31 -2.65; Al 1.45 0.83 -5.02; Al -1.45 0.83 -5.02; Al 0.00 -1.68 -5.03; Ti 0.00 3.32 4.43; Ti 2.88 -1.67 4.43; Ti -2.88 -1.67 4.43; Sc -5.78 -0.01 -0.38; Sc 5.78 -0.01 -0.38; Sc 0.00 3.33 -5.02; Sc 2.89 -1.67 -5.02; Sc -2.89 -1.67 -5.02; Ti 2.90 3.31 4.35; Ti -2.90 3.31 4.35; Ti 4.32 0.85 4.35; Ti -4.33 0.84 4.35; Ti -1.43 -4.18 4.35; Ti -5.81 1.68 2.11; Al 2.89 3.33 -5.05; Al 4.33 0.83 -5.05; Al -4.33 0.83 -5.05; Al 1.44 -4.17 -5.05; Ti 0.00 1.69 6.81; Ti -1.47 -0.86 6.81; Ti 1.47 -0.86 6.81; Sc 0.00 -0.01 -7.41; Ti 2.88 1.65 6.70; Ti -2.89 1.65 6.70; Ti 0.00 -3.34 6.70; Al 7.24 -0.88 -2.65; Al 5.78 -1.68 -5.05; Al -1.45 2.49 -7.40; Al 1.45 2.49 -7.40; Al 2.89 0.00 -7.40; Al -2.89 0.00 -7.40; Al 1.44 -2.51 -7.40; Al -1.44 -2.51 -7.40; Ti 1.42 4.15 6.81; Ti -1.42 4.15 6.81; Ti 4.31 -0.86 6.81; Ti -4.31 -0.86 6.82; Ti -2.89 -3.31 6.81; Ti -7.24 0.83 4.35; Al 7.23 0.83 -5.05; Al 4.33 2.49 -7.41; Al 4.34 -2.51 -7.41; Ti -5.78 1.69 6.81; Ti 1.45 0.83 9.04; Ti -1.46 0.83 9.04; Ti 0.00 -1.69 9.04; Sc 5.78 -0.01 -7.43; Sc -5.78 -0.01 -7.43; Ti 0.00 3.33 9.24; Ti 2.89 -1.68 9.24; Ti -2.89 -1.68 9.24; Al 0.00 1.64 -9.80; Al 1.43 -0.83 -9.80; Al -1.43 -0.83 -9.80; Ti 2.89 3.32 9.04; Ti 4.32 0.83 9.04; Ti -2.89 3.32 9.04; Ti -4.33 0.83 9.04; Ti -1.44 -4.17 9.04; Sc 2.89 1.66 -9.78; Sc -2.89 1.66 -9.78; Sc 0.00 -3.35 -9.78; Al 4.35 -0.83 -9.80; Al -4.35 -0.83 -9.80; Al 2.89 -3.37 -9.80; Al 8.67 0.00 -7.41; Al 5.78 1.64 -9.80; Sc 0.00 -0.01 11.54; Ti -7.24 0.83 9.04; Al 1.49 2.47 11.43; Al -1.49 2.47 11.43; Al 2.89 0.05 11.43; Al -2.89 0.05 11.43; Al 1.40 -2.54 11.43; Al -1.40 -2.54 11.43; Al 7.21 -0.83 -9.80; Al -7.21 -0.83 -9.80; Al 4.29 2.47 11.43; Al -4.29 2.47 11.43; Sc 5.78 -0.01 11.54; Sc -5.78 -0.01 11.54; Al -8.67 0.05 11.43"}, "run_times": ["relaxations with the learned potential PET-MAD, which propose the guest's sites, 3 runs (108 to 120 atoms): 98 to 114 s each on 16 vCPUs (AMD EPYC, Intel Xeon).", "r²SCAN relaxation, 15 runs (108 to 120 atoms): 44 to 1,783 s each on 8 vCPUs (AMD EPYC, Intel Xeon).", "r²SCAN single point, with a search for lower electronic states, in the DFT code, 5 runs (108 to 120 atoms): 219 to 1,831 s each on 8 vCPUs (AMD EPYC, Intel Xeon).", "PBEsol stresses of the perfect crystal, for its lattice, in the DFT code (4 atoms): 5 s on 16 vCPUs (AMD EPYC).", "PBEsol single point, with a search for lower electronic states, in the DFT code, 4 runs (108 to 120 atoms): 83 to 501 s each on 8 vCPUs (AMD EPYC, Intel Xeon).", "RPBE stresses of the perfect crystal, for its lattice, in the DFT code (4 atoms): 5 s on 16 vCPUs (AMD EPYC).", "RPBE single point, with a search for lower electronic states, in the DFT code, 4 runs (108 to 120 atoms): 114 to 376 s each on 8 vCPUs (AMD EPYC, Intel Xeon).", "r²SCAN single point, with a search for lower electronic states, in the DFT code, 3 runs (120 atoms): 1,505 to 2,130 s each on 16 vCPUs (AMD EPYC, Intel Xeon).", "PBEsol single point, with a search for lower electronic states, in the DFT code, 2 runs (120 atoms): 42 to 43 s each on one H100.", "PBEsol single point, with a search for lower electronic states, in the DFT code (120 atoms): 39 s on one H200.", "RPBE single point, with a search for lower electronic states, in the DFT code, 2 runs (120 atoms): 42 to 55 s each on one H100.", "RPBE single point, with a search for lower electronic states, in the DFT code (120 atoms): 40 s on one H200."]}